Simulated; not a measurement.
{"formula": "Sr2ZnO3", "space_group": "Pnma", "property": "Seebeck coefficient against doping and temperature", "of": {"carriers": "holes"}, "method": {"name": "Boltzmann equation at a constant relaxation time, on HSE06's bands with spin–orbit coupling, as our own script fitted them to its levels and r²SCAN's", "program": "The DFT code and BoltzTraP2 26.3.1", "known_error": "In our only tests with gaps over 1 eV in r²SCAN, on three oxides and TiCoSb, whose gaps reach 2.2 eV, it fell short of all 14 measured coefficients, typically by a third. Our checks add no k-points between the lines that a note describes, so a value can occasionally be off by several times what they show, above all where many bands cross near an edge, as in a supercell."}, "notes": ["Each mass is that of one parabolic band with as many holes and the same conductivity or Seebeck coefficient.", "The values without an axis are for grains of all orientations side by side.", "While one sign of carrier conducts, the coefficient depends on how the relaxation time changes with energy, and not on its length. The second set of values has scattering in proportion to the density of states, which in doped crystals missed measurements by more, nearly always falling short, and sometimes had the wrong sign.", "Doping only moves the Fermi level in the static crystal's bands, which is crude at 10²¹ per cm³. Phonon drag and polarons are left out, and whether the crystal can be so doped or so heated isn't calculated.", "The remaining notes are on the crystal's structure and ground state.", "The gap in r²SCAN is typically 20 to 30% too narrow, by our tests."], "caution": "Some of these results are doubtful; see the notes after them.", "structure": {"cell": {"a": 7.222, "b": 3.485, "c": 13.917}, "sites": [["Sr", "4c", 0.0912, 0.25, 0.2175], ["Sr", "4c", 0.2196, 0.25, 0.9514], ["Zn", "4c", 0.1121, 0.25, 0.6248], ["O", "4c", 0.0197, 0.25, 0.4], ["O", "4c", 0.1655, 0.25, 0.7667], ["O", "4c", 0.363, 0.25, 0.5711]], "relaxed_in": "r²SCAN", "starting_structure": "a guess, made by putting other elements into another crystal's structure, and relaxing or resizing it with learned potentials"}, "values": {"net_doping_per_cm3": [1e+18, 1e+19, 1e+20, 1e+21], "seebeck_coefficient_microvolt_per_K": {"300 K": [664, 466, 275, 108], "600 K": [767, 568, 372, 186], "900 K": [824, 626, 428, 236]}, "seebeck_coefficient_with_scattering_by_density_of_states_microvolt_per_K": {"300 K": [570, 373, 189, 44], "600 K": [687, 488, 292, 112], "900 K": [753, 554, 357, 168]}, "seebeck_coefficient_by_axis_microvolt_per_K": {"a": {"300 K": [661, 463, 269, 92], "600 K": [746, 548, 350, 160], "900 K": [800, 602, 404, 211]}, "b": {"300 K": [706, 508, 316, 151], "600 K": [818, 620, 422, 233], "900 K": [868, 669, 471, 276]}, "c": {"300 K": [647, 450, 259, null], "600 K": [null, null, null, null], "900 K": [null, null, null, null]}}, "conductivity_over_relaxation_time_1e18_per_ohm_m_s": {"300 K": [0.01, 0.1, 0.97, 7.8], "600 K": [0.0065, 0.065, 0.64, 5.5], "900 K": [0.0046, 0.046, 0.46, 4.2]}, "conductivity_over_relaxation_time_by_axis_1e18_per_ohm_m_s": {"a": {"300 K": [0.011, 0.11, 1.0, 8.0], "600 K": [0.0062, 0.062, 0.61, 5.0], "900 K": [0.004, 0.04, 0.39, 3.5]}, "b": {"300 K": [0.0062, 0.062, 0.62, 6.4], "600 K": [0.0059, 0.059, 0.59, 5.7], "900 K": [0.0053, 0.053, 0.53, 5.2]}, "c": {"300 K": [0.013, 0.13, 1.3, null], "600 K": [null, null, null, null], "900 K": [null, null, null, null]}}, "fermi_level_below_the_valence_band_top_eV": {"300 K": [-0.13, -0.07, -0.01, 0.08], "600 K": [-0.34, -0.22, -0.1, 0.04], "900 K": [-0.57, -0.39, -0.21, -0.02]}, "conductivity_mass_in_electron_masses": {"300 K": [2.8, 2.8, 2.9, 3.6], "600 K": [4.4, 4.4, 4.4, 5.1], "900 K": [6.1, 6.1, 6.1, 6.7]}, "seebeck_mass_in_electron_masses": {"300 K": [3.7, 3.8, 3.9, 4.0], "600 K": [4.2, 4.2, 4.2, 4.2], "900 K": [4.3, 4.3, 4.3, 4.3]}, "highest_power_factor_over_relaxation_time_1e10_W_per_m_K2_s": {"300 K": 10, "600 K": 19, "900 K": 23}, "doping_at_that_power_factor_per_cm3": {"300 K": 5e+20, "600 K": 1e+21, "900 K": 1e+21}, "seebeck_coefficient_at_that_power_factor_microvolt_per_K": {"300 K": 157, "600 K": 186, "900 K": 236}, "gap_of_these_bands_eV": 4.29}, "ground_state": {"method": "r²SCAN", "program": "dft", "energy_above_hull_meV_per_atom": 6, "magnetic_order": "none"}, "notes_on_the_results": {"notes": ["The bands are r²SCAN's, corrected by a fit to HSE06's own levels at 38 k-points. Near the edges the fit misses a point that is left out of it by about 3 meV, on average.", "The bands have a gap of 4.29 eV, against a gap of 3.28 eV in r²SCAN with spin–orbit coupling.", "The sums count the calculated bands' states within 1.2 eV of the band edges, with BoltzTraP2's limit on the Fermi function's argument (fd._FD_XMAX) set to 60. For the second set, our script finds the mean squared velocity at each energy in bins of 0.005 meV, on up to eight randomly shifted k-meshes.", "BoltzTraP2 interpolated the bands from 378 k-points that symmetry leaves distinct, and misses further points near the edges by about 2 meV. The crystal's lattice planes lie up to 13.9 Å apart, so each k-point near a band edge was put on a line of 16 across the zone, at right angles to those planes. As a check, the sums were repeated with lines of half as many, and with a Fourier series that is smoother from one line to the next, each time with other random shifts. That changes the given tables of Seebeck coefficients and conductivities by 4% or less, with a coefficient's size taken as at least 86 μV/K and at most 500. Any that it changes by over 5%, or doesn't give, is null, as is an axis's coefficient wherever its conductivity is. So is any mass or power factor that rests on one, or itself changes by over 10%, or whose best doping isn't settled.", "The highest power factor is sought among the dopings of 10¹⁷ to 10²¹ per cm³ that give the coefficient the carriers' own sign, and leave the Fermi level within 0.5 eV of the gap. At 600 and 900 K it is still rising at one of those limits."]}, "run_times": {"this_property": ["r²SCAN+SOC single point with band energies, 9 runs (24 atoms, 30 k-points): from 22 s (bands at 6 k-points) to 5.8 min (bands at 71 k-points) on 16 vCPUs, summing to 14 min.", "Gaussian-process model of a hybrid's correction to the bands, 3 runs: 2 s each on 4 vCPUs (AMD EPYC), summing to 6 s.", "HSE06+SOC single point with band energies, 5 runs (24 atoms, 18 k-points, bands at 6 k-points, light settings): 2.1 to 2.5 min each on 32 vCPUs (AMD EPYC), summing to 12 min.", "BoltzTraP2, band interpolation and Boltzmann transport, 3 runs (24 atoms, 24 bands): from 26 s (205 irreducible k-points) to 33 s (378 irreducible k-points) on 4 vCPUs (AMD EPYC), summing to 89 s.", "Together these used 10 vCPU-hours."]}}